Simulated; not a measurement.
{"formula": "La2CuGaSe5", "space_group": "Cmc2_1", "property": "point defect", "of": {"defect": "Cu on Ga's site"}, "method": {"name": "HSE06 supercell at one k-point, with the atoms held where r²SCAN+rVV10 left them after a search in PBEsol, and corrected for its size", "program": "VASP 6.6.1, with our DFT code for the band gap and the permittivities, and pydefect 0.10.1 for the correction", "known_error": "This sort of defect wasn't checked systematically, but donors' levels deeper than 0.1 eV were 0.3 eV from measured ones on average, and anion vacancies' 0.5 eV; it binds localised holes less deeply than our study in r²SCAN, by up to 2 eV in the widest gaps."}, "notes": ["Charges from 0 to −4 were calculated, in a supercell of 54 atoms whose images lie 10.9 Å apart. There, at one mean-value k-point, away from Γ, VASP relaxed 17 defect structures with PBEsol, and then, with r²SCAN+rVV10, the best at each charge that the defect held. A relaxation stops, often at its first step in the second functional, once it is predicted to gain under 4 meV more in the first or 8 meV in the second, and that gain is counted. One that runs out of steps may have up to 50 meV left. The size correction (after Kumagai and Oba) uses a static permittivity of 16.7 to 18.6 by axis.", "Each charge's spin was chosen at a k-point that splits degenerate levels, and in PBEsol unless another came close there, so a higher one may be the true one. Only the nearest neighbours are listed, so longer bonds may be left out.", "The remaining notes are on the crystal's structure and ground state.", "r²SCAN+rVV10 puts Cu's and Ag's filled d levels too high, so such a compound's gap is typically 0.6 to 1.1 eV too narrow, and can close."], "caution": "Some of these results are doubtful; see the notes after them.", "structure": {"cell": {"a": 4.085, "b": 17.989, "c": 11.919}, "sites": [["La", "4a", 0, 0.1174, 0], ["La", "4a", 0, 0.1323, 0.3838], ["Cu", "4a", 0, 0.2457, 0.6018], ["Ga", "4a", 0, 0.4259, 0.2312], ["Se", "4a", 0, 0.0434, 0.6251], ["Se", "4a", 0, 0.2933, 0.0264], ["Se", "4a", 0, 0.3136, 0.3373], ["Se", "4a", 0, 0.3614, 0.6894], ["Se", "4a", 0, 0.4992, 0.903]], "relaxed_in": "r²SCAN+rVV10", "starting_structure": "a calculated one from the Alexandria database"}, "values": {"host_band_gap_eV": 1.4, "stable_charges": [0, -1, -2], "further_charges_may_be_stable": true, "transition_levels": [{"charges": "0/-1", "above_valence_band_eV": null, "below_conduction_band_eV": null}, {"charges": "-1/-2", "above_valence_band_eV": 0.73, "below_conduction_band_eV": 0.67}]}, "ground_state": {"method": "r²SCAN+rVV10", "program": "our DFT code", "energy_above_hull_meV_per_atom": 43, "magnetic_order": "none"}, "notes_on_the_results": {"notes": ["VASP then ran HSE06 on three of the defect's structures and on the perfect cell, with the atoms held. Those are the states that were stable in r²SCAN or might become so, with any other spin that lay lowest in PBEsol but that neither of the two could hold, and the hybrid hasn't tested any other charge. The valence-band top is the perfect cell's highest level, moved by r²SCAN's step from its k-point to the true top, and the gap of 1.4 eV is HSE06's by our DFT code.", "As the Fermi level rises through the gap, the defect's charge goes from 0 to −1, then −2. (0/−1) isn't settled: at a charge of 0, a further hole may well be held like the one before it, but this method can't show by how much. (−1/−2) lies 0.73 eV above the valence-band top and 0.67 eV below the conduction-band bottom. It isn't known whether the defect can turn positive.", "Counting from the valence-band top, the study from r²SCAN+rVV10's energies, in the same gap, has (0/−1) not settled; (−1/−2) at 0.76 eV. That study's energy at a charge of −1 isn't plain r²SCAN's, whose self-interaction tends to spread a carrier. The trapped hole's energy is taken from its orbital, as calculated in the same structure without that carrier.", "At a charge of −2, it has 4 Se at 2.41 to 2.51 Å, where Ga had 4 Se at 2.38 to 2.46 Å. At a charge of −1, with one unpaired electron and 59% of the atoms' spin on one Cu and one Se, it has 4 Se at 2.40 to 2.51 Å, where Ga had 4 Se at 2.38 to 2.46 Å.", "With self-interaction taken out, the study in r²SCAN traps a hole 0.76 eV from the valence-band top, at a charge of −1. Methods can differ by half an eV or more on such a carrier, even on one structure.", "Where Cu has a partly filled d or f shell, its levels are less sure, since its structures and spins come from semilocal functionals, and a hybrid too can misplace such a shell. Much of the conduction-band bottom lies on La, whose 4f levels r²SCAN+rVV10 misplaces, so the defect's levels are less sure than usual."]}, "run_times": {"this_property": ["Our DFT code, r²SCAN single point, 2 runs (18 atoms): 20 s (24 k-points) and 55 s (120 k-points) on 4 vCPUs (AMD EPYC).", "Our DFT code, r²SCAN single point with band energies (18 atoms, 81 k-points, bands at 86 k-points): 35 s on 16 vCPUs (AMD EPYC).", "Our DFT code, r²SCAN single point with band energies, 2 runs (18 atoms, 81 k-points, bands at 4 k-points): 42 to 49 s each on 4 vCPUs (AMD EPYC).", "Our DFT code, HSE06 single point (18 atoms, 60 k-points): 5.3 min on 32 vCPUs (AMD EPYC).", "Our DFT code, r²SCAN DFPT Γ-point phonons, permittivity and Born charges with their ground state (18 atoms, 81 k-points, 192-point k-mesh for the density and further k-points of its own for the field's response): 5.6 min on 16 vCPUs (AMD EPYC).", "pydefect, finite-size charge corrections, 21 runs: 2 to 3 s each on 4 vCPUs (AMD EPYC), summing to 46 s.", "Its runs, timed or not, include those on the perfect crystal, and the semilocal search for the defect's structures."]}}